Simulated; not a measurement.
{"formula": "CuCdAlS3", "space_group": "Cm", "property": "piezoelectric response", "method": {"name": "r²SCAN, from the Berry phases and stresses of strained cells, the Born charges and the vibrations at Γ, at 0 K", "program": "dft", "known_error": "In our tests of r²SCAN on three crystals like wurtzite, d₃₃ was 2 to 20% from the measured one, and a soft crystal's coefficients, or those whose electrons' and atoms' parts largely cancel, can be much further off."}, "notes": ["The coefficients are the independent ones of one domain, in Voigt's notation, with x along a and y in the plane of a and b. e is for a held strain, and d for a free crystal.", "The remaining notes are on the crystal's structure and ground state.", "r²SCAN puts Cu's and Ag's filled d levels too high, so such a compound's gap is typically 0.6 to 1.1 eV too narrow, and can close."], "structure": {"cell": {"a": 12.811, "b": 3.834, "c": 5.531, "beta": 115.36}, "sites": [["Cu", "2a", 0, 0, 0], ["Cd", "2a", 0.331, 0, 0.3161], ["Al", "2a", 0.6573, 0, 0.632], ["S", "2a", 0.1497, 0, 0.8632], ["S", "2a", 0.5083, 0, 0.2315], ["S", "2a", 0.8283, 0, 0.6111]], "relaxed_in": "r²SCAN", "starting_structure": "a calculated one, made by putting other elements into a structure from the Materials Project or the Crystallography Open Database and relaxing it with the learned potential PET-OMat"}, "values": {"largest_longitudinal_e_C_per_m2": 0.39, "largest_longitudinal_d_pC_per_N": 5.0, "largest_shear_d_pC_per_N": 7.7, "size_of_hydrostatic_d_pC_per_N": 0.6, "largest_longitudinal_g_mV_m_per_N": 63.8, "largest_thickness_coupling_k2_percent": 1.5, "largest_shear_thickness_coupling_k2_percent": 2.6, "largest_clamped_film_e31f_C_per_m2": 0.32, "largest_harvesting_figure_GPa": 1.4, "e_C_per_m2": {"e11": 0.38, "e12": -0.14, "e13": -0.15, "e15": -0.08, "e24": 0.18, "e26": -0.15, "e31": -0.02, "e32": 0.18, "e33": -0.05, "e35": -0.13}, "d_pC_per_N": {"d11": 5.0, "d12": -1.8, "d13": -2.8, "d15": -1.3, "d24": 4.0, "d26": -6.5, "d31": -0.7, "d32": 1.7, "d33": -0.5, "d35": -3.6}, "elastic_constants_GPa": {"C11": 125, "C12": 45.7, "C13": 58.4, "C22": 122, "C23": 57.9, "C33": 114, "C44": 34.2, "C55": 31.1, "C66": 18.2, "C15": -3.5, "C25": -8.9, "C35": 13.8, "C46": -7.3}}, "ground_state": {"method": "r²SCAN", "program": "dft", "energy_above_hull_meV_per_atom": 28, "magnetic_order": "none"}, "notes_on_the_results": {"notes": ["The longitudinal e is largest in size along (x, y, z) = (−1.00, 0.00, 0.09), at −0.39 C/m². Of that, +0.63 comes from the electrons with the atoms held, and −1.02 from the atoms' shifts.", "A plate's most nearly longitudinal thickness vibration has a coupling k² of up to 1.5%, with the plate's normal along (x, y, z) = (−1.00, 0.00, 0.08). Along it, the static permittivity with the cell held is 8.6, and the stiffness against stretching is 126 GPa. A shear thickness vibration's k² is up to 2.6%, with the normal along (x, y, z) = (−0.79, 0.48, 0.37). Its motion is along (x, y, z) = (0.57, 0.75, 0.32), with an e of 0.28 C/m² in size and a stiffness at zero field of 37.6 GPa. The static permittivity along that normal is 8.7.", "In a film that its substrate holds in the plane, the transverse coefficient e₃₁,f, which is the charge on its faces for a stretch in the plane, is up to 0.32 C/m² in size, with the film's normal along (x, y, z) = (−0.99, 0.00, 0.15). With that normal, e₃₁,f is +0.32 C/m² for a stretch along (x, y, z) = (0.15, 0.00, 0.99), against +0.31 for one across that. Of the +0.32, −0.65 comes from the electrons with the atoms held, and +0.97 from the atoms' shifts. The harvesting figure e₃₁,f²/ε is up to 1.4 GPa, with the normal along (x, y, z) = (−0.99, 0.00, 0.15), where the film's relative permittivity is 8.7.", "In size, the largest longitudinal d is 5.0 pC/N, along (x, y, z) = (−1.00, 0.00, 0.07). The largest voltage coefficient g of a plate with electrodes on its faces, which is d over the free crystal's permittivity, both along its normal, is 63.8 mV m/N, along (x, y, z) = (−1.00, 0.00, 0.08). The largest shear coefficient of any cut is 7.7 pC/N in size, with the field along (x, y, z) = (−0.82, 0.45, 0.35), and the shear in a plane that contains the field. The hydrostatic coefficient, which is the polarisation that an equal pressure on all sides gives, is 0.6 pC/N in size."]}, "run_times": {"this_property": ["r²SCAN DFPT Γ-point phonons, permittivity and Born charges with their ground state (6 atoms, 200 k-points, 1,372-point k-mesh for the density and further k-points of its own for the field's response): 58 s on 16 vCPUs (AMD EPYC).", "r²SCAN single point with Berry-phase polarisation, 5 runs (6 atoms, 486 k-points): 43 to 54 s each on 4 vCPUs (AMD EPYC), summing to 4.2 min.", "r²SCAN single point with Berry-phase polarisation, 4 runs (6 atoms, 486 k-points): 18 to 35 s each on 16 vCPUs (AMD EPYC), summing to 1.9 min.", "Together these used 62 vCPU-minutes."]}}